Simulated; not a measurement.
{"material": "amorphous Al₇₁Hf₂₉ oxide", "nominal_atomic_percent": {"Al": 26.84, "Hf": 10.96, "O": 62.19}, "how_its_cells_were_made": "The learned potential PET-MAD-S 1.6 cooled 6 melts of about 100 atoms (starting temperature 3500 to 4500 K) at 78 to 99 K/ps, with its pressure corrected to DFT's, to 45% of their starting temperature, and then to 300 K in a few ps. VASP, in r²SCAN+rVV10 without spin, then relaxed each glass's atoms and volume at 0 K. Springs kept the hot anions from pairing. So fast a quench leaves more disorder than a real glass has, and the composition may really crystallise or unmix.", "cell": "Number 2 of 6. One cell's values scatter about the glass's.", "atoms_in_the_cell": {"Al": 28, "Hf": 11, "O": 64}, "structure": {"method": "A learned potential's quench, last relaxed in r²SCAN+rVV10 by our DFT code.", "cubic_cell_side_angstrom": 10.458, "positions_angstrom": {"Al": [[7.04, 6.18, 1.94], [4.24, 9.42, 5.71], [9.42, 8.7, 2.35], [2.55, 7.38, 7.74], [4.15, 5.45, 3.42], [4.87, 3.25, 5.34], [7.07, 5.57, 9.05], [5.36, 0.21, 8.65], [6.99, 2.61, 7.4], [8.24, 9.94, 8.08], [5.48, 1.15, 1.13], [6.39, 8.16, 7.24], [4.32, 4.54, 8.04], [3.71, 0.78, 3.8], [8.3, 4.87, 4.33], [10.17, 7.31, 8.9], [0.1, 2.65, 10.38], [0.58, 10.32, 8.45], [6.15, 5.69, 6.09], [0.8, 0.65, 3.54], [3.1, 1.5, 9.49], [9.49, 0.52, 0.89], [3.05, 1.72, 6.9], [9.58, 1.6, 5.84], [2.98, 8.77, 10.03], [6.76, 8.1, 4.09], [8.04, 3.08, 2.08], [2.08, 4.92, 6.84]], "Hf": [[10.02, 5.89, 1.8], [4.02, 8.68, 2.29], [2.83, 3.03, 1.6], [1.72, 7.78, 4.56], [6.73, 1.19, 4.15], [1.18, 3.98, 4.46], [9.33, 4.52, 7.54], [4.6, 6.1, 0.23], [9.48, 9.14, 5.49], [1.56, 5.14, 9.84], [6.83, 8.66, 0.37]], "O": [[4.73, 8.2, 0.29], [4.63, 0.19, 2.31], [10.45, 3.89, 9.16], [4.27, 2.24, 0.48], [10.4, 10.32, 2.23], [9.35, 2.25, 1.22], [5.3, 5.48, 2.05], [1.03, 6.24, 7.97], [9.68, 9.01, 8.77], [7.05, 8.76, 8.88], [6.1, 0.1, 10.37], [8.56, 0.67, 4.78], [5.15, 4.92, 4.75], [7.86, 8.96, 6.62], [10.2, 0.88, 9.77], [0.73, 4.2, 1.16], [5.09, 9.41, 7.33], [8.56, 7.31, 1.48], [4.37, 1.79, 8.17], [5.85, 9.82, 4.57], [0.3, 7.49, 2.85], [3.26, 9.41, 4.02], [7.86, 3.23, 3.82], [1.86, 1.14, 8.06], [6.21, 2.06, 5.83], [3.57, 0.66, 5.64], [3.57, 5.92, 7.18], [2.83, 4.24, 3.25], [8.34, 9.73, 1.14], [3.11, 4.83, 0.65], [10.02, 4.87, 3.69], [0.54, 4.03, 6.41], [7.44, 6.26, 3.67], [0.78, 9.74, 4.62], [6.69, 6.51, 0.11], [6.26, 6.47, 7.74], [8.7, 2.73, 6.76], [3.72, 10.32, 9.59], [2.9, 8.25, 6.22], [3.08, 3.27, 5.97], [3.04, 6.92, 9.51], [0.1, 7.58, 5.8], [1.81, 2.18, 0.09], [7.62, 3.91, 8.59], [5.93, 7.45, 5.54], [7.07, 0.9, 8.12], [8.19, 4.76, 1.56], [2.42, 8.86, 1.21], [8.79, 6.21, 8.62], [6.12, 8.04, 2.39], [1.71, 8.83, 8.66], [1.9, 5.73, 5.18], [8.43, 8.71, 3.83], [5.31, 4.79, 9.44], [3.35, 7.0, 3.28], [4.76, 2.25, 3.83], [2.65, 4.03, 8.44], [9.88, 0.24, 7.01], [6.84, 1.78, 2.04], [2.25, 1.5, 2.96], [0.31, 6.63, 0.01], [5.58, 4.02, 6.94], [7.95, 5.2, 6.01], [0.36, 2.03, 4.64]]}}, "density": {"method": "The volume that VASP's r²SCAN+rVV10 gave after the learned potential's quench.", "known_error": "It was 4% from the measured density (root mean square) in 45 oxide glasses and dense films.", "g_per_cm3": 5.43}, "thermal_conductivity": {"method": "Calculated by the harmonic theory of Allen and Feldman, in r²SCAN+rVV10 without spin, by our plane-wave PAW DFT code. That relaxed the cell's atoms again at its volume, to 0.003 eV/Å, and found its force constants by perturbation theory, at 500 eV and Γ. They were interpolated to 4×4×4 wavevectors, with the long-ranged forces of the Born charges. A mode's diffusivity sums its couplings to the others by the heat flux, and we gave that sum's delta function a Gaussian's standard deviation of 1.4 meV, which is four spacings of the lower half of the modes. The modes have Bose–Einstein statistics, and the structure is frozen at every temperature. Anharmonicity, the long free paths of sound waves, any electrons' heat and a film's interfaces are left out.", "known_error": "It usually reads low, and it failed its check on films. For about 55 bulk oxide glasses at room temperature, it gave a median 0.8 of the measured value, and 0.65 to 1.1 for eight in ten. About a quarter of those were measured as diffusivities, which we multiplied by our own heat capacities. For 19 oxide and nitride films the median was 0.8 too, but that range was 0.5 to 1.6, and it predicted the changes between one laboratory's films no better than assuming none. In–Zn and In–Ga–Zn oxides read 0.45 to 0.75, and no oxide of Hf or Zr could be checked. Other temperatures are nearly unchecked, and the cold values can be much lower still, as Si₃N₄'s was at 100 K.", "at_300_k_w_per_m_k": 1.04, "along_x_y_and_z_at_300_k_w_per_m_k": [1.09, 1.05, 0.964], "by_temperature_w_per_m_k": {"100 K": 0.378, "150 K": 0.601, "200 K": 0.787, "250 K": 0.929, "300 K": 1.04, "400 K": 1.17, "500 K": 1.25, "600 K": 1.3}}, "dielectric_response": {"method": "Perturbation theory in r²SCAN+rVV10 by our DFT code, on a shifted 2×2×2 mesh, with the ions' part from the harmonic modes at Γ. One soft mode can dominate that part in a cell.", "known_error": "These weren't themselves checked against measurements. In 356 oxide cells both constants were a median 2% above those of a method in VASP, whose static constant erred by about 25% against measured oxides. That one was 1.6 to 1.8 times too high for five of nine films with much La or Zr, and only 0.4 to 0.6 of the four highest measured constants, those of Nb₂O₅, SrTa₂O₆, LaLuO₃ and a bismuth borate.", "electronic_dielectric_constant": 3.33, "static_dielectric_constant": 11.5, "mean_born_charges_e": {"Al": 2.9, "Hf": 4.62, "O": -2.06}}, "run_times": ["r²SCAN+rVV10 relaxation, perturbation theory with a field and Allen–Feldman sums in our DFT code (103 atoms): 513 s on 16 vCPUs (AMD EPYC)."]}